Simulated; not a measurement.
{"formula": "YTiFe10", "space_group": "Pmmm", "property": "plasma frequency and Fermi velocity", "method": {"name": "r²SCAN", "program": "The DFT code and BoltzTraP2 26.3.1", "known_error": "In our tests on 28 metals, its plasma frequencies missed the measured ones by 13% in the median and were mostly too high, most of all in the magnets Fe and FeSn, at 1.7 and 2.6 times the measured."}, "notes": ["BoltzTraP2 interpolated the bands from 1380 irreducible k-points. The sums over the Fermi surface are at 300 K, without spin–orbit coupling. The plasma frequency is Drude's, unscreened. All electrons are taken to have one mean free path λ, which isn't calculated. Correlations that make electrons heavier are left out.", "These are the figures of the magnetic order that is given, and can change much with that order.", "The remaining notes are on the crystal's structure and ground state.", "r²SCAN puts the magnetic metals Cr, Fe and Co too low in energy beside many of their compounds, so one that has been made can seem unstable, most of all where that element is among its competing phases.", "r²SCAN can give a metal moments that are too large, or that the real one lacks, and can choose the wrong order."], "values": {"plasma_frequency_eV": 4.04, "rms_fermi_velocity_1e5_m_per_s": 3.99, "resistivity_times_mean_free_path_1e-16_ohm_m2": 14.5, "lowest_plasma_frequency_eV": 3.65, "highest_plasma_frequency_eV": 4.42, "resistivity_times_mean_free_path_along_best_axis_1e-16_ohm_m2": 11.6, "resistivity_times_mean_free_path_along_worst_axis_1e-16_ohm_m2": 18.7, "spin_polarisation_of_current_percent": 49}, "structure": {"cell": {"a": 3.999, "b": 4.936, "c": 8.597}, "sites": [["Y", "1a", 0, 0, 0], ["Ti", "1g", 0, 0.5, 0.5], ["Fe", "1d", 0.5, 0, 0.5], ["Fe", "1f", 0.5, 0.5, 0], ["Fe", "2q", 0, 0, 0.3417], ["Fe", "2r", 0, 0.5, 0.1826], ["Fe", "4v", 0.5, 0.2519, 0.2571]], "relaxed_in": "r²SCAN", "starting_structure": "a calculated one from the Alexandria database"}, "ground_state": {"method": "r²SCAN", "program": "dft", "energy_above_hull_meV_per_atom": 117, "magnetic_order": "ferrimagnetic"}, "notes_on_the_results": {"notes": ["The plasma frequency is 4.42 eV along a, 4.02 along b and 3.65 along c, with a root mean square of 4.04.", "The resistivity times λ is 11.6 × 10⁻¹⁶ Ω m² along a, 15.0 along b and 18.7 along c, with a harmonic mean of 14.5.", "The mean plasma frequency is 3.49 eV for the majority spin and 2.04 eV for the minority spin, which add in squares. In these sums the two spins have 0.15 and 0.41 states per eV and atom, with root-mean-square velocities of 6.67 and 2.36 × 10⁵ m/s. With one relaxation time, the current's spin polarisation is 49%, in favour of the majority spin."]}, "run_times": {"this_property": ["r²SCAN single point with band energies, 11 runs (12 atoms, 504 k-points, spin-polarised): from 21 s (bands at 90 k-points) to 79 s (bands at 345 k-points) on 16 vCPUs, summing to 8.6 min.", "BoltzTraP2, band interpolation and Boltzmann transport, 4 runs (12 atoms, 16 bands): from 10 s (90 irreducible k-points) to 20 s (1,380 irreducible k-points) on 4 vCPUs, summing to 53 s.", "Together these used 2.3 vCPU-hours."]}}